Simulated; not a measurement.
{"formula": "YFe2Al2C", "space_group": "P4/mmm", "property": "orbital make-up of the electronic states", "method": {"name": "r²SCAN, with Löwdin's projections of the states", "program": "our DFT code", "known_error": "In our tests on 61 crystals, our DFT code and VASP agreed within 0.05 eV on a centre and 1 point on a share nine times in ten, but another choice of orbitals often changes a share by 10 to 60% of itself, and typically moves a centre by 0.1 eV, or by 0.3 for an early metal's d and 0.7 for a metal's p."}, "notes": ["Our DFT code projects the states on free atoms' orbitals, made orthogonal by Löwdin's method, and our own script averages over energy, so counts and shares are approximate.", "A shell's centre is the mean energy of the middle 80% of its filled states, over all its element's atoms, and its marks are the means around their 10% and 90% points. Its count includes its share of the bonds, so a formally empty shell has one too.", "Energies are from the Fermi level, and states are counted down to −12 eV, or −17 for Y 4d, Al 3p and C 2p. A shell may have gaps between its marks, so its centre is a mean and needn't be a level. Weight in a distant band can pull a mark far out, and the centre too.", "Densities of states are of both spins, and are converged to about 5%, except beside narrow peaks and in dips. Those at the Fermi level are averaged over about 0.1 eV, so beside a steep edge they take in its tail.", "The rest of the states lies in shells that aren't named, such as most elements' outer s, or in no orbital, as between the atoms. Most metals' empty p shells aren't projected on, so their neighbours' counts and shares take in part of that weight.", "The d shell of Y is wide enough to take in part of the neighbours' states, so its weight in the filled states and at the Fermi level can be too high.", "The remaining notes are on the crystal's structure and ground state.", "r²SCAN puts the magnetic metals Cr, Fe and Co too low in energy beside many of their compounds, so one that has been made can seem unstable, most of all where that element is among its competing phases.", "r²SCAN can give a metal moments that are too large, or that the real one lacks, and can choose the wrong order."], "caution": "The crystal's structure or ground state is in some doubt; see the notes after the results.", "values": {"filled_shells": {"Y 4d": {"electrons_per_atom": 2.3, "centre_eV": -2.4, "lower_mark_eV": -6.6, "upper_mark_eV": -0.3}, "Fe 3d": {"electrons_per_atom": 6.8, "centre_eV": -2.74, "lower_mark_eV": -5.1, "upper_mark_eV": -0.8}, "Al 3p": {"electrons_per_atom": 2.2, "centre_eV": -3.18, "lower_mark_eV": -7.0, "upper_mark_eV": -0.9}, "C 2p": {"electrons_per_atom": 3.3, "centre_eV": -4.53, "lower_mark_eV": -6.7, "upper_mark_eV": -2.1}}, "states_at_the_fermi_level_per_eV_per_atom": 0.4, "mean_states_per_eV_per_atom_in_ranges_from_the_fermi_level": {"−1.5 to 0 eV": 0.58, "−0.3 to 0 eV": 0.5, "0 to 0.3 eV": 0.35, "0 to 1.5 eV": 0.53}, "shares_at_the_fermi_level_percent": {"Fe 3d": 47, "Y 4d": 24, "Al 3p": 17, "C 2p": 4, "the rest": 7}, "states_at_the_fermi_level_per_eV_per_atom_of_its_element": {"Y 4d": 0.58, "Fe 3d": 0.57, "Al 3p": 0.2, "C 2p": 0.098}}, "structure": {"cell": {"a": 3.924, "c": 5.519}, "sites": [["Y", "1a", 0, 0, 0], ["Fe", "2e", 0, 0.5, 0.5], ["Al", "2h", 0.5, 0.5, 0.2316], ["C", "1b", 0, 0, 0.5]], "relaxed_in": "r²SCAN", "starting_structure": "a calculated one from the Alexandria database"}, "ground_state": {"method": "r²SCAN", "program": "our DFT code", "energy_above_hull_meV_per_atom": 141, "magnetic_order": "antiferromagnetic"}, "notes_on_the_results": {"notes": ["Within 1.5 eV of the Fermi level the density of states, per eV and atom and averaged over about 0.1 eV, is highest (0.98) at −1.15 eV. It stays above half of that from −1.33 to −0.53 eV. Within 1.5 eV of the Fermi level it is lowest (0.34) at +0.25 eV.", "The remaining notes are on the crystal's structure and ground state.", "In its magnetic order, a distortion strains the crystal by up to 0.4%, which is averaged out in the structure that is given."]}, "run_times": {"this_property": ["Our DFT code, r²SCAN single point with density of states (12 atoms, 7×7×7 k-mesh, 13×13×13 k-mesh for the density of states, spin-polarised): 50 s on 16 vCPUs (AMD EPYC)."]}}